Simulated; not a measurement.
{"formula": "Zr3Co2Zn9", "space_group": "Immm", "property": "Bader charges", "method": {"name": "r²SCAN, with Bader's analysis of the density", "program": "our DFT code", "known_error": "In our tests on over 100 crystals, our DFT code's and VASP's mean charges of an element differed by 0.01 e in the median, and by about 0.3 e at most, in perchlorates, where our DFT code's match a calculation with all the electrons."}, "notes": ["Sites are numbered by element in the order of the structure's list, and are given only where an element's atoms differ by 0.05 e or more.", "A Bader charge is not an oxidation state: in a salt it's usually smaller, and in an alloy it also counts how the atoms share the space.", "Our own script averages the atoms' charges, and gives any maximum of the density on a bond between two like atoms of a non-metal or metalloid to those atoms.", "Electrons between the atoms, as in an electride, count as an atom's unless the density has a maximum there.", "The remaining notes are on the crystal's structure and ground state.", "r²SCAN puts the magnetic metals Cr, Fe and Co too low in energy beside many of their compounds, so one that has been made can seem unstable, most of all where that element is among its competing phases.", "r²SCAN can give a metal moments that are too large, or that the real one lacks, and can choose the wrong order."], "caution": "The crystal's structure or ground state is in some doubt; see the notes after the results.", "values": {"mean_charges_e": {"Zr": 1.47, "Co": -0.47, "Zn": -0.38}, "charges_of_unlike_sites_e": {"Zr1": 1.4, "Zr2": 1.5, "Zn1": -0.14, "Zn2": -0.35, "Zn3": -0.48}, "mean_basin_volumes_Å3": {"Zr": 15.3, "Co": 14.0, "Zn": 15.6}}, "structure": {"cell": {"a": 4.192, "b": 9.001, "c": 11.342}, "sites": [["Zr", "2a", 0, 0, 0], ["Zr", "4i", 0, 0, 0.3022], ["Co", "4h", 0, 0.1582, 0.5], ["Zn", "2d", 0.5, 0, 0.5], ["Zn", "8l", 0, 0.2771, 0.1313], ["Zn", "8l", 0, 0.3649, 0.3532]], "relaxed_in": "r²SCAN", "starting_structure": "a calculated one from the Alexandria database"}, "ground_state": {"method": "r²SCAN", "program": "our DFT code", "energy_above_hull_meV_per_atom": 50, "magnetic_order": "ferromagnetic", "kind_of_order_is_decided_in_this_method": false}, "notes_on_the_results": {"notes": ["The remaining notes are on the crystal's structure and ground state.", "The magnetic order is undecided, since the lowest states are too close to rank with confidence."]}, "run_times": {"this_property": ["Our DFT code, r²SCAN single point with Bader charges (14 atoms, 576 k-points, spin-polarised): 2.8 min on 16 vCPUs (Intel Xeon)."]}}